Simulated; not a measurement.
{"case": "Bi in place of Si at the interface of NiSi(100) on Si(111)", "method": "The results below are calculated by density functional theory, and not measured. Each follows the name of its functional. The learned potential PET-MAD relaxed 200 starting structures. From its lowest, undistorted sites and displacements of the best, r²SCAN in our DFT code (PAW, 500 eV, Gaussian smearing of 0.1 eV) relaxed 25 to 0.02 eV/Å on a shifted 3×2 k-mesh, and gave the listed sites' values on 6×4. The slab has a dipole correction. Its two ends are held, at the distance that PET-MAD's relaxation or else the clean cell gave, unless r²SCAN's stress across it was over 0.3 GPa and so reset that. HSE06, also in our DFT code, ran on the whole cell at r²SCAN's structures. Its value is its difference from r²SCAN on 3×2, added to r²SCAN's. Taking that on 2×1 instead moves the energies and shifts that are given by up to 0.05 eV. For 4 of HSE06's sites our DFT code warned that a state with a gap or unpaired electrons might lie lower, which wasn't pursued. Band edges are the bulk crystal's in the same functional, placed in the cell by the potential at its atoms. For the lower density, only each region's lowest site, and any undistorted rival of a distorted one, were relaxed again by r²SCAN in a wider cell, with spin where they had it and values on 3×3. The meshes leave a change of under about 0.03 eV between the densities unresolved. A site has spin only where a moment is given. Nothing has spin–orbit coupling.", "check_against_measurements": "This method failed its check against measurements: r²SCAN missed 14 segregation and partition energies at silicides and germanides by 0.46 eV (root mean square), against 0.28 eV for guessing zero, though nearly all of those rest on one study each and about half weren't at equilibrium. Its shifts at the lowest site missed 22 measured changes in the effective barrier, mostly at unknown densities of dopant, by 0.26 eV, against 0.29 eV for guessing no change, and had the right sign for only 11 of the 15 that were 0.1 eV or more. No measurement tested the segregation energy from the semiconductor's interior, which site is lowest, the barriers themselves, or any value in HSE06 or at the lower density.", "numerical_checks": "In 24 cases at contacts, r²SCAN single points in VASP came within 0.08 eV of our DFT code's for one segregation energy each and any shift, and a finer k-mesh moved those by up to 0.04 eV. A longer search found no lower site for that energy but for a form of Se in Si that only a dense sheet can take. A slab thinner by a fifth moved four dopants' energies at one contact by up to 0.07 eV from the semiconductor's interior and 0.13 eV from the metal's.", "limits": "This is one ordered interface at 0 K, with one dopant atom in each cell. It has no steps, dislocations, vacancies, clusters or second phases, which can dominate a real sample, and nothing tests whether so much of the dopant would dissolve.", "interface": "Calculated figures here are r²SCAN's, unless another method is named. NiSi (MnP type, space group Pnma, with a = 5.11, b = 3.35 and c = 5.57 Å before straining) is laid with its (100) face on Si(111), and its [0 0 1] direction along the semiconductor's [1 −1 0]. The semiconductor has r²SCAN's own lattice, and the contact is strained to fit it, by +3.7% along that direction and −0.4% across it. That leaves it under a mean tension of 3.4 GPa, which a relaxed film lacks. That stress lowers a dopant's energy inside the contact by about 0.11 eV for each 5 Å³ that it adds, and does the opposite for one that shrinks the crystal. This orientation was picked because it fits a small cell, and needn't be the one in which a real film grows. The Si ends in a plane of 4 Si (a whole one has 6). The next plane has 6 Ni, and the one over it 4 Si. The bonds from the semiconductor to the contact, up to 1.2 times the sum of the covalent radii, are 22 Si–Ni of 2.15 to 2.81 Å and 8 Si–Si of 2.48 to 2.66 Å. The slab has 29 Å of the semiconductor under 15 Å of the contact. The contact's far face is held on the strained crystal's sites, and is bare. Hydrogen closes every bond of the semiconductor's far face. The learned potential PET-MAD searched over where each crystal ends and how the two lie, with single atoms of Ni and Si added or removed, and r²SCAN relaxed 10 of its lowest structures. The lowest of those was taken. Short anneals with that potential then found no lower arrangement of the same atoms. The search may have missed a lower structure, and kept only abrupt ones, so any mixing or further reaction of the two crystals is left out. The structure wasn't compared with a measured one.", "definitions": "The segregation energy is that of the cell with Bi on the lowest site found at the interface, less that with it on the lowest found in one side's interior, both in place of Si. It is negative where the dopant prefers the interface, which reaches from about 3.6 Å under the boundary to 3.5 Å over it. The boundary is the height at which Si, below, meets NiSi. The energies in sites count from that lowest site at the interface. Every cell is neutral and has one dopant, so in an interior too the dopants form a sheet. Its carriers can pass to the other side, 1 to 2 nm away, so that reference isn't a bulk crystal's at a set Fermi level. The shift is the doped cell's barrier for electrons less the clean cell's, from the electrostatic potential at the deep atoms of each side, so that it includes any band bending in the first 1 to 2 nm. The barrier for holes changes by as much the other way. A barrier lies between the Fermi level and a band edge of bulk Si, and is negative where the Fermi level is in that band. Bi was also tried in place of Ni or as an interstitial, with DFT only where the potential put that near the lowest. Sites that replace different atoms are compared at the chemical potentials that the crystals Si and NiSi set.", "warnings": ["In r²SCAN the fit leaves NiSi under a mean tension of 3.4 GPa, which can move a misfitting dopant's energy there by tenths of an eV from a relaxed film's.", "Some of these results are doubtful; see the notes after them."], "dopant_density_in_1e14_per_cm2": 1.3, "segregation_energy_eV": {"from the interior of Si": {"r2SCAN": -0.76, "HSE06": -0.93}, "from the interior of NiSi": {"r2SCAN": -1.52, "HSE06": -1.4}}, "electron_barrier_shift_eV": {"r2SCAN": 0.01, "HSE06": -0.02}, "lowest_site_at_the_interface": {"relaxed_in": "r2SCAN", "place": "the first atomic layer of Si", "sort": "in place of Si", "height_over_the_boundary_A": -1.1, "neighbours": "2 Ni at 2.61 to 2.71 Å and 4 Si at 2.74 to 2.92 Å", "replaces_atom": 109, "moved_off_that_site_A": 0.5, "largest_move_of_another_atom_A": 0.7}, "partition_energy_eV": {"inside NiSi less inside Si": {"r2SCAN": 0.76, "HSE06": 0.46}}, "barriers_eV": {"r2SCAN": {"clean": {"for electrons": 0.28, "for holes": 0.49}, "doped": {"for electrons": 0.29, "for holes": 0.48}}, "HSE06": {"clean": {"for electrons": 0.46, "for holes": 0.69}, "doped": {"for electrons": 0.44, "for holes": 0.71}}}, "at_a_lower_density_in_r2SCAN": {"dopant_density_in_1e14_per_cm2": 0.65, "segregation_energy_eV": {"from the interior of Si": -0.74, "from the interior of NiSi": -1.53}, "electron_barrier_shift_eV": -0.01, "neighbours_at_the_interface": "2 Ni at 2.61 to 2.73 Å and 4 Si at 2.75 to 2.91 Å"}, "sites": [{"relaxed_in": "r2SCAN", "place": "the interior of Si", "sort": "in place of Si", "height_over_the_boundary_A": -15.9, "neighbours": "4 Si at 2.64 Å", "replaces_atom": 51, "counts_as_the_interface": false, "energy_eV": {"r2SCAN": 0.76, "HSE06": 0.93}, "raises_the_upper_ends_levels_against_the_lowers_by_eV": {"r2SCAN": 0.35}}, {"relaxed_in": "r2SCAN", "place": "the sixth atomic layer of Si", "sort": "in place of Si", "height_over_the_boundary_A": -7.3, "neighbours": "4 Si at 2.64 to 2.65 Å", "replaces_atom": 65, "counts_as_the_interface": false, "energy_eV": {"r2SCAN": 0.58}, "raises_the_upper_ends_levels_against_the_lowers_by_eV": {"r2SCAN": 0.28}}, {"relaxed_in": "r2SCAN", "place": "the third atomic layer of Si", "sort": "in place of Si", "height_over_the_boundary_A": -3.3, "neighbours": "4 Si at 2.63 to 2.69 Å", "replaces_atom": 104, "counts_as_the_interface": true, "energy_eV": {"r2SCAN": 0.3, "HSE06": 0.39}, "electron_barrier_shift_eV": {"r2SCAN": -0.21, "HSE06": -0.28}}, {"relaxed_in": "r2SCAN", "place": "the second atomic layer of Si", "sort": "in place of Si", "height_over_the_boundary_A": -1.3, "neighbours": "2 Ni at 2.61 to 2.77 Å and 4 Si at 2.63 to 2.95 Å", "replaces_atom": 108, "counts_as_the_interface": true, "energy_eV": {"r2SCAN": 0.27}, "electron_barrier_shift_eV": {"r2SCAN": -0.09}}, {"relaxed_in": "r2SCAN", "place": "the first atomic layer of Si", "sort": "in place of Si", "height_over_the_boundary_A": -1.1, "neighbours": "2 Ni at 2.61 to 2.71 Å and 4 Si at 2.74 to 2.92 Å", "replaces_atom": 109, "moved_off_that_site_A": 0.5, "largest_move_of_another_atom_A": 0.7, "counts_as_the_interface": true, "energy_eV": {"r2SCAN": 0.0, "HSE06": 0.0}, "electron_barrier_shift_eV": {"r2SCAN": 0.01, "HSE06": -0.02}}, {"relaxed_in": "r2SCAN", "place": "the first atomic layer of Si", "sort": "in place of Si", "height_over_the_boundary_A": -1.0, "neighbours": "2 Ni at 2.55 to 2.67 Å and 4 Si at 2.67 to 2.94 Å", "replaces_atom": 113, "moved_off_that_site_A": 0.5, "counts_as_the_interface": true, "energy_eV": {"r2SCAN": 0.27}, "electron_barrier_shift_eV": {"r2SCAN": 0.0}}, {"relaxed_in": "r2SCAN", "place": "the interior of NiSi", "sort": "in place of Si", "height_over_the_boundary_A": 9.0, "neighbours": "6 Ni at 2.49 to 2.60 Å and 2 Si at 2.86 to 2.87 Å", "replaces_atom": 169, "counts_as_the_interface": false, "energy_eV": {"r2SCAN": 1.52, "HSE06": 1.4}}], "change_in_an_electrons_potential_energy": {"about": "In r²SCAN, with the dopant on that lowest site: the median over the other atoms in slices of 4 Å, against the deep atoms of Si.", "height_over_the_boundary_A": [-29, -26, -23, -19, -14, -10, -6, -2, 2, 6, 10, 14], "eV": [0.0, 0.0, 0.0, 0.0, 0.0, 0.0, -0.01, -0.04, -0.02, -0.01, -0.01, -0.01]}, "structures": {"about": "Cartesian positions in Å, both relaxed in r²SCAN. The doped one has the lowest site at the interface, and began from PET-MAD's relaxed structure. Atoms count from 1.", "cell": [[0.0, 6.6678, 0.0], [-11.5489, 0.0, 0.0], [0.0, 0.0, 59.4635]], "boundary_z": 37.25, "held_atoms": [1, 2, 8, 9, 15, 16, 22, 23, 29, 30, 36, 37, 43, 44, 45, 46, 47, 48, 172, 176, 177, 178, 188, 192, 193, 194, 204, 208, 209, 210, 220, 224, 225, 226], "clean": ["Si -1.926 3.336 7.995", "Si -0.001 4.447 8.755", "Si 0.000 4.446 11.110", "Si -9.624 5.557 11.896", "Si -9.624 5.556 14.252", "Si -7.699 -0.001 15.038", "Si -7.698 -0.002 17.395", "Si -3.851 0.001 7.995", "Si -1.926 1.113 8.755", "Si -1.925 1.112 11.109", "Si 0.000 2.223 11.896", "Si 0.001 2.222 14.252", "Si -9.623 3.333 15.038", "Si -9.623 3.333 17.395", "Si -9.625 3.336 7.995", "Si -7.700 4.447 8.755", "Si -7.699 4.446 11.110", "Si -5.774 5.557 11.896", "Si -5.774 5.556 14.252", "Si -3.849 -0.001 15.038", "Si -3.848 -0.001 17.395", "Si -0.001 0.001 7.995", "Si -9.625 1.113 8.754", "Si -9.624 1.112 11.109", "Si -7.699 2.223 11.896", "Si -7.699 2.222 14.253", "Si -5.774 3.333 15.038", "Si -5.773 3.333 17.395", "Si -5.776 3.336 7.995", "Si -3.851 4.446 8.755", "Si -3.850 4.446 11.110", "Si -1.925 5.557 11.896", "Si -1.924 5.556 14.253", "Si 0.001 -0.001 15.039", "Si 0.001 -0.001 17.396", "Si -7.700 0.001 7.995", "Si -5.776 1.113 8.754", "Si -5.775 1.112 11.109", "Si -3.850 2.223 11.896", "Si -3.849 2.222 14.252", "Si -1.924 3.333 15.038", "Si -1.923 3.332 17.395", "H -1.925 3.336 6.500", "H -3.851 0.001 6.500", "H -9.625 3.336 6.500", "H -0.001 0.001 6.500", "H -5.775 3.336 6.500", "H -7.700 0.001 6.500", "Si -5.773 1.109 18.181", "Si -5.772 1.109 20.538", "Si -3.848 2.220 21.323", "Si -3.848 2.220 23.680", "Si -1.922 3.327 24.465", "Si -1.921 3.324 26.821", "Si 0.000 4.438 27.602", "Si -0.004 4.434 29.955", "Si -9.640 5.555 30.729", "Si -7.698 4.443 18.182", "Si -7.697 4.443 20.540", "Si -5.771 5.554 21.324", "Si -5.770 5.553 23.682", "Si -3.845 -0.002 24.468", "Si -3.843 -0.001 26.825", "Si -1.919 1.106 27.626", "Si -1.918 1.105 29.992", "Si -11.525 2.216 30.754", "Si -1.923 1.110 18.182", "Si -1.922 1.109 20.540", "Si 0.003 2.220 21.324", "Si 0.005 2.219 23.682", "Si -9.619 3.332 24.468", "Si -9.617 3.333 26.825", "Si -7.693 4.440 27.626", "Si -7.692 4.438 29.992", "Si -5.751 5.550 30.754", "Si -3.848 4.444 18.181", "Si -3.847 4.443 20.538", "Si -1.922 5.553 21.325", "Si -1.921 5.552 23.683", "Si 0.003 -0.003 24.470", "Si 0.004 -0.003 26.828", "Si -9.615 1.109 27.602", "Si -9.611 1.109 29.956", "Si -7.690 2.209 30.774", "Si -9.622 1.110 18.181", "Si -9.621 1.109 20.538", "Si -7.697 2.220 21.325", "Si -7.696 2.219 23.683", "Si -5.772 3.331 24.470", "Si -5.771 3.331 26.828", "Si -3.840 4.443 27.602", "Si -3.836 4.443 29.956", "Si -1.916 5.542 30.774", "Si 0.001 4.443 18.181", "Si 0.002 4.443 20.538", "Si -9.623 5.554 21.323", "Si -9.622 5.554 23.680", "Si -7.696 6.661 24.465", "Si -7.695 6.658 26.821", "Si -5.774 1.105 27.602", "Si -5.779 1.100 29.955", "Si -3.865 2.221 30.729", "Si -5.723 5.563 33.114", "Si -3.809 0.041 33.926", "Si -3.752 0.102 36.298", "Si -1.905 5.570 33.146", "Si -11.536 0.029 33.949", "Si -0.270 6.629 36.321", "Si -9.557 1.092 36.722", "Si -3.871 2.226 33.078", "Si -1.921 3.293 33.814", "Si -2.035 2.797 36.078", "Si -0.111 4.288 36.748", "Ni -4.299 2.377 37.747", "Ni -4.572 5.535 40.180", "Ni -4.883 6.060 42.744", "Ni -4.939 2.685 40.264", "Si -5.640 4.165 38.643", "Si -2.778 2.322 39.476", "Si -3.789 4.122 41.840", "Si -6.638 5.790 41.185", "Ni -4.554 2.147 42.814", "Ni -7.732 4.339 37.552", "Ni -7.701 0.414 38.001", "Ni -7.431 3.785 40.186", "Ni -7.772 4.379 42.744", "Ni -7.734 1.077 40.351", "Si -8.592 2.424 38.637", "Si -5.672 0.736 39.204", "Si -6.658 2.459 41.898", "Si -9.557 4.107 41.176", "Ni -7.460 0.475 42.821", "Si -11.497 2.229 33.114", "Si -9.583 3.375 33.926", "Si -9.526 3.436 36.298", "Si -7.679 2.236 33.146", "Si -5.762 3.363 33.949", "Si -6.045 3.295 36.321", "Si -3.783 4.426 36.722", "Si -9.645 5.560 33.078", "Si -7.696 6.626 33.814", "Si -7.810 6.131 36.078", "Si -5.885 0.954 36.748", "Ni -10.074 5.711 37.747", "Ni -10.347 2.201 40.180", "Ni -10.658 2.727 42.744", "Ni -10.714 6.019 40.264", "Si -11.414 0.832 38.643", "Si -8.553 5.656 39.475", "Si -9.564 0.789 41.840", "Si -0.864 2.457 41.185", "Ni -10.329 5.480 42.814", "Ni -1.957 1.005 37.552", "Ni -1.926 3.748 38.001", "Ni -1.656 0.451 40.186", "Ni -1.997 1.046 42.744", "Ni -1.960 4.411 40.351", "Si -2.818 5.757 38.637", "Si -11.446 4.070 39.204", "Si -0.883 5.793 41.898", "Si -3.782 0.774 41.176", "Ni -1.685 3.809 42.821", "Ni -7.444 3.816 45.297", "Ni -7.772 4.391 47.810", "Ni -7.776 1.056 45.346", "Si -8.560 2.419 43.704", "Si -5.678 0.750 44.392", "Si -6.656 2.450 46.931", "Si -9.545 4.122 46.233", "Ni -7.448 0.480 47.877", "Ni -7.434 3.799 50.319", "Ni -7.769 4.382 52.898", "Ni -7.778 1.063 50.393", "Si -8.561 2.415 48.752", "Si -5.670 0.744 49.481", "Si -6.653 2.451 52.013", "Si -9.540 4.118 51.316", "Ni -7.439 0.478 52.964", "Ni -4.559 5.482 45.276", "Ni -4.886 6.061 47.808", "Ni -4.886 2.722 45.352", "Si -5.673 4.082 43.699", "Si -2.786 2.410 44.392", "Si -3.771 4.124 46.928", "Si -6.659 5.791 46.233", "Ni -4.556 2.151 47.876", "Ni -4.547 5.467 50.323", "Ni -4.881 6.049 52.898", "Ni -4.890 2.730 50.392", "Si -5.669 4.084 48.750", "Si -2.783 2.410 49.483", "Si -3.766 4.118 52.013", "Si -6.653 5.785 51.316", "Ni -4.552 2.145 52.964", "Ni -10.333 2.148 45.276", "Ni -10.661 2.727 47.808", "Ni -10.661 6.056 45.352", "Si -11.448 0.748 43.699", "Si -8.561 5.744 44.392", "Si -9.546 0.790 46.928", "Si -0.884 2.457 46.233", "Ni -10.331 5.485 47.876", "Ni -10.322 2.133 50.323", "Ni -10.656 2.715 52.898", "Ni -10.665 6.064 50.392", "Si -11.443 0.750 48.750", "Si -8.557 5.744 49.483", "Si -9.540 0.784 52.013", "Si -0.879 2.451 51.316", "Ni -10.326 5.479 52.964", "Ni -1.670 0.482 45.297", "Ni -1.997 1.058 47.810", "Ni -2.001 4.390 45.346", "Si -2.786 5.753 43.704", "Si -11.452 4.084 44.392", "Si -0.882 5.784 46.931", "Si -3.770 0.788 46.233", "Ni -1.674 3.814 47.878", "Ni -1.659 0.465 50.319", "Ni -1.994 1.048 52.898", "Ni -2.004 4.397 50.393", "Si -2.786 5.749 48.752", "Si -11.445 4.078 49.481", "Si -0.879 5.785 52.013", "Si -3.766 0.784 51.316", "Ni -1.665 3.812 52.964"], "doped": ["Si -1.926 3.336 7.949", "Si -0.001 4.447 8.709", "Si 0.001 4.449 11.064", "Si -9.623 5.561 11.850", "Si -9.621 5.562 14.207", "Si -7.696 0.005 14.993", "Si -7.694 0.007 17.351", "Si -3.851 0.001 7.949", "Si -1.926 1.113 8.708", "Si -1.924 1.115 11.063", "Si 0.001 2.226 11.851", "Si 0.003 2.228 14.208", "Si -9.621 3.340 14.994", "Si -9.619 3.342 17.352", "Si -9.625 3.336 7.949", "Si -7.700 4.447 8.709", "Si -7.698 4.449 11.064", "Si -5.773 5.560 11.850", "Si -5.771 5.562 14.207", "Si -3.846 0.006 14.994", "Si -3.844 0.008 17.351", "Si -0.001 0.001 7.949", "Si -9.625 1.113 8.708", "Si -9.623 1.115 11.063", "Si -7.698 2.226 11.851", "Si -7.696 2.228 14.208", "Si -5.771 3.340 14.994", "Si -5.769 3.342 17.352", "Si -5.775 3.336 7.949", "Si -3.851 4.446 8.709", "Si -3.849 4.449 11.064", "Si -1.924 5.560 11.850", "Si -1.922 5.562 14.207", "Si 0.003 0.006 14.994", "Si 0.005 0.007 17.351", "Si -7.700 0.001 7.949", "Si -5.776 1.113 8.708", "Si -5.773 1.115 11.063", "Si -3.848 2.226 11.850", "Si -3.847 2.228 14.207", "Si -1.922 3.339 14.994", "Si -1.920 3.341 17.351", "H -1.925 3.336 6.454", "H -3.851 0.001 6.454", "H -9.625 3.336 6.454", "H -0.001 0.001 6.454", "H -5.775 3.336 6.454", "H -7.700 0.001 6.454", "Si -5.769 1.119 18.137", "Si -5.768 1.121 20.495", "Si -3.843 2.233 21.281", "Si -3.842 2.236 23.638", "Si -1.912 3.341 24.420", "Si -1.908 3.340 26.776", "Si 0.010 4.455 27.570", "Si 0.009 4.454 29.928", "Si -9.630 5.587 30.703", "Si -7.694 4.453 18.139", "Si -7.692 4.455 20.497", "Si -5.766 5.567 21.283", "Si -5.764 5.570 23.641", "Si -3.838 0.016 24.428", "Si -3.835 0.021 26.786", "Si -1.906 1.125 27.589", "Si -1.901 1.126 29.958", "Si -11.513 2.242 30.748", "Si -1.919 1.119 18.138", "Si -1.918 1.121 20.496", "Si 0.009 2.231 21.280", "Si 0.012 2.232 23.637", "Si -9.614 3.347 24.425", "Si -9.612 3.350 26.783", "Si -7.690 4.457 27.588", "Si -7.689 4.458 29.956", "Si -5.733 5.566 30.679", "Si -3.844 4.453 18.138", "Si -3.842 4.456 20.496", "Si -1.917 5.566 21.284", "Si -1.915 5.567 23.642", "Si 0.009 0.011 24.430", "Si 0.012 0.013 26.790", "Si -9.611 1.130 27.567", "Si -9.607 1.136 29.923", "Si -7.689 2.230 30.750", "Si -9.618 1.119 18.136", "Si -9.616 1.120 20.493", "Si -7.692 2.231 21.282", "Si -7.691 2.232 23.640", "Si -5.768 3.347 24.424", "Si -5.768 3.350 26.781", "Si -3.831 4.458 27.542", "Si -3.825 4.456 29.888", "Si -1.916 5.557 30.720", "Si 0.005 4.452 18.138", "Si 0.007 4.454 20.495", "Si -9.618 5.566 21.280", "Si -9.617 5.568 23.637", "Si -7.692 6.676 24.425", "Si -7.693 6.676 26.783", "Si -5.772 1.125 27.559", "Si -5.777 1.124 29.912", "Si -3.856 2.240 30.672", "Si -5.707 5.572 33.026", "Si -3.813 0.064 33.874", "Si -3.682 0.146 36.256", "Si -1.928 5.577 33.084", "Si -11.591 0.041 33.927", "Si -0.484 6.548 36.309", "Bi -9.464 1.058 36.180", "Si -3.861 2.241 33.016", "Si -1.932 3.309 33.795", "Si -2.077 2.799 36.063", "Si -0.195 4.268 36.703", "Ni -4.248 2.461 37.736", "Ni -4.560 5.543 40.215", "Ni -4.893 6.055 42.749", "Ni -4.938 2.682 40.279", "Si -5.616 4.186 38.705", "Si -2.780 2.327 39.507", "Si -3.783 4.117 41.859", "Si -6.653 5.781 41.175", "Ni -4.568 2.147 42.825", "Ni -7.655 4.387 37.593", "Ni -7.636 0.388 37.922", "Ni -7.443 3.779 40.179", "Ni -7.777 4.379 42.740", "Ni -7.751 1.067 40.309", "Si -8.536 2.425 38.574", "Si -5.673 0.727 39.232", "Si -6.671 2.453 41.886", "Si -9.550 4.110 41.152", "Ni -7.467 0.470 42.805", "Si -11.488 2.265 33.123", "Si -9.565 3.453 33.934", "Si -9.495 3.791 36.329", "Si -7.676 2.249 33.128", "Si -5.751 3.373 33.879", "Si -5.953 3.420 36.271", "Si -3.753 4.488 36.688", "Si -9.648 5.617 33.057", "Si -7.659 6.620 33.806", "Si -7.146 5.962 36.036", "Si -5.776 1.057 36.801", "Ni -10.207 5.671 37.775", "Ni -10.322 2.193 40.113", "Ni -10.652 2.728 42.719", "Ni -10.714 6.019 40.255", "Si -11.493 0.808 38.660", "Si -8.558 5.678 39.420", "Si -9.565 0.795 41.821", "Si -0.846 2.444 41.175", "Ni -10.319 5.479 42.797", "Ni -1.995 1.025 37.569", "Ni -1.952 3.732 38.010", "Ni -1.683 0.437 40.206", "Ni -1.991 1.045 42.754", "Ni -1.953 4.407 40.359", "Si -2.842 5.751 38.652", "Si -11.456 4.059 39.177", "Si -0.877 5.791 41.902", "Si -3.786 0.783 41.201", "Ni -1.673 3.806 42.818", "Ni -7.449 3.811 45.293", "Ni -7.773 4.391 47.808", "Ni -7.782 1.054 45.346", "Si -8.563 2.412 43.696", "Si -5.688 0.746 44.393", "Si -6.658 2.448 46.931", "Si -9.548 4.120 46.231", "Ni -7.448 0.479 47.879", "Ni -7.432 3.800 50.319", "Ni -7.768 4.382 52.898", "Ni -7.777 1.063 50.392", "Si -8.559 2.415 48.753", "Si -5.669 0.744 49.480", "Si -6.653 2.451 52.013", "Si -9.540 4.118 51.316", "Ni -7.439 0.478 52.964", "Ni -4.562 5.479 45.273", "Ni -4.886 6.060 47.807", "Ni -4.889 2.719 45.350", "Si -5.683 4.079 43.698", "Si -2.787 2.413 44.391", "Si -3.771 4.121 46.923", "Si -6.661 5.789 46.233", "Ni -4.557 2.148 47.873", "Ni -4.546 5.467 50.323", "Ni -4.881 6.049 52.898", "Ni -4.889 2.731 50.392", "Si -5.668 4.084 48.748", "Si -2.783 2.410 49.480", "Si -3.766 4.118 52.013", "Si -6.653 5.785 51.316", "Ni -4.552 2.145 52.964", "Ni -10.332 2.144 45.278", "Ni -10.659 2.725 47.809", "Ni -10.656 6.056 45.347", "Si -11.437 0.749 43.690", "Si -8.559 5.741 44.389", "Si -9.546 0.787 46.931", "Si -0.880 2.459 46.231", "Ni -10.333 5.482 47.875", "Ni -10.322 2.132 50.321", "Ni -10.656 2.715 52.898", "Ni -10.666 6.063 50.391", "Si -11.444 0.748 48.749", "Si -8.557 5.743 49.483", "Si -9.540 0.784 52.013", "Si -0.879 2.451 51.316", "Ni -10.326 5.479 52.964", "Ni -1.666 0.484 45.295", "Ni -1.996 1.057 47.806", "Ni -1.995 4.389 45.343", "Si -2.786 5.753 43.706", "Si -11.443 4.083 44.382", "Si -0.882 5.783 46.928", "Si -3.770 0.785 46.231", "Ni -1.673 3.813 47.875", "Ni -1.660 0.465 50.317", "Ni -1.994 1.048 52.898", "Ni -2.004 4.397 50.392", "Si -2.787 5.747 48.749", "Si -11.446 4.077 49.481", "Si -0.879 5.785 52.013", "Si -3.766 0.784 51.316", "Ni -1.665 3.812 52.964"]}, "notes_on_the_results": {"warnings": ["In r²SCAN a site about halfway to the interior of Si differs from the like site there by −0.18 eV, so that reference depends on its depth or its neighbours."]}, "run_times": ["r²SCAN relaxation in our DFT code, 28 runs (226 atoms): 338 to 747 s each on 16 vCPUs (AMD EPYC).", "search of the dopant's sites with the learned potential PET-MAD (226 atoms): 699 s on 16 vCPUs (Intel Xeon).", "r²SCAN single point in our DFT code, 21 runs (226 atoms): 78 to 741 s each on 16 vCPUs (AMD EPYC).", "HSE06 single point in our DFT code, 5 runs (226 atoms): 436 to 500 s each on 32 vCPUs (AMD EPYC).", "HSE06 single point in our DFT code, 5 runs (226 atoms): 363 to 521 s each on 16 vCPUs (AMD EPYC).", "r²SCAN relaxation in our DFT code, 5 runs (452 atoms): 703 to 1,157 s each on 32 vCPUs (AMD EPYC).", "r²SCAN single point in our DFT code, 5 runs (452 atoms): 353 to 931 s each on 32 vCPUs (AMD EPYC).", "r²SCAN band edges of a bulk crystal in our DFT code, 2 runs (2 atoms): 5 s each on 16 vCPUs (AMD EPYC).", "HSE06 band edges of a bulk crystal in our DFT code (2 atoms): 7 s on 16 vCPUs (AMD EPYC)."]}